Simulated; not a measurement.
{"formula": "RbMgAsI6", "space_group": "P312", "property": "point defect", "of": {"defect": "interstitial I"}, "method": {"name": "r²SCAN+rVV10 supercell at one k-point, searched from several starting structures in PBEsol, corrected for its size, and set against HSE06's band edges", "program": "VASP 6.6.1, with our DFT code for the band edges and the permittivity, and pydefect 0.10.1 for the correction"}, "notes": ["Charges from +1 to −1 were calculated, in a supercell of 54 atoms whose images lie 12.9 Å apart. There, at one mean-value k-point, away from Γ, VASP relaxed nine defect structures with PBEsol, and then, with r²SCAN+rVV10, the best at each charge that the defect held. A relaxation stops, often at its first step in the second functional, once it is predicted to gain under 4 meV more in the first or 8 meV in the second, and that gain is counted. One that runs out of steps may have up to 50 meV left. The size correction (after Kumagai and Oba) uses a static permittivity of 5.6 to 13.1 by axis.", "The remaining notes are on the crystal's structure and ground state.", "The gap of a halide in r²SCAN+rVV10 is typically 25 to 35% too narrow, by our tests.", "With spin–orbit coupling a gap in r²SCAN+rVV10 is usually too narrow, so it needn't be nearer the real one than the gap without."], "caution": "Some of these results are doubtful; see the notes after them.", "values": {"host_band_gap_eV": 3.22, "stable_charges": [1, 0, -1], "transition_levels": [{"charges": "+1/0", "above_valence_band_eV": 1.64, "below_conduction_band_eV": 1.57}, {"charges": "0/-1", "above_valence_band_eV": 1.68, "below_conduction_band_eV": 1.54}], "formation_energy_with_fermi_level_at_valence_band_top_eV": {"+1": -0.73, "0": 0.92, "-1": 2.59}, "formation_energy_with_fermi_level_in_mid_gap_eV": 0.88, "growth_for_these_energies": {"chemical_potentials_from_elements_at_0_K_eV": {"I": -0.26}, "in_equilibrium_with": ["the phases into which the crystal would decompose, in its place", "elemental As", "solid AsI₃ from the Materials Project"]}, "unpaired_electrons": {"+1": 0, "0": 1, "-1": 0}, "capture_of_a_carrier": {"charge_before": -1, "captures": "hole", "zero_phonon_line_eV": 1.68, "relaxation_energy_eV": 0.67, "mean_phonon_energy_meV": null, "huang_rhys_factor": null, "classical_barrier_to_nonradiative_capture_eV": null, "emission_peak_if_radiative_eV": 1.0, "emission_width_at_300_K_eV": 0.44}}, "structure": {"cell": {"a": 7.432, "c": 7.933}, "sites": [["Rb", "1a", 0, 0, 0], ["Mg", "1d", "1/3", "2/3", 0.5], ["As", "1f", "2/3", "1/3", 0.5], ["I", "6l", 0.3695, 0.003, 0.7104]], "relaxed_in": "r²SCAN+rVV10", "starting_structure": "a calculated one from the Alexandria database"}, "ground_state": {"method": "r²SCAN+rVV10", "program": "our DFT code", "energy_above_hull_meV_per_atom": 56, "magnetic_order": "none"}, "notes_on_the_results": {"notes": ["Aligned by the mean electrostatic potential, HSE06's valence-band top lies 0.28 eV below r²SCAN+rVV10's, and its conduction-band bottom 0.22 eV above r²SCAN+rVV10's, whose gap is 2.71 eV with the supercell's settings. These values leave out spin–orbit coupling, which narrows the ground state's gap by 0.27 eV. Unless it is said below, a deep level stays put while those edges move, so its depth changes by that edge's shift.", "At a charge of −1, it has 6 I at 3.67 to 3.73 Å, 3 Rb at 3.94 to 4.00 Å and 2 Mg at 4.15 Å. At a charge of 0, with one unpaired electron and 52% of the atoms' spin on one I, it has 4 I at 3.36 to 3.97 Å and 2 Rb at 3.69 Å, and 2 I atoms have moved 0.9 Å away from it. At a charge of +1, it has 2 I at 2.95 Å.", "By these energies the crystal can't form from I₂ at 1000 K and 1 bar (−1.06 eV for I), so, of the growths that its competing phases allow, the one that needs the least of that gas is taken, whether or not it is the best. These energies put the crystal 56 meV per atom above its competing phases of other formulas, so it is taken as level with them, which narrows the chemical potentials' range or fixes them. From its element at 0 K, whatever else that would form, it costs 0.26 eV less.", "At a charge of −1 the defect can capture a hole from the valence-band top, which frees 1.68 eV. The atoms then rearrange, by 68.7 amu^½ Å in mass-weighted distance, and give 0.67 eV to phonons, so the emission peaks at 1.00 eV. Of that relaxation, 0.15 eV is the correction for the cell's size, mostly for the ions' polarisation beyond it. The motion and its forces are only those within the cell. An atom moves by 1.5 Å or more, so that distance is too long if a like site lies nearer. By the forces that set off that motion, the phonons' mean energy is 9 meV, and so the Huang–Rhys factor is 71. That makes the band 0.19 eV wide at half its height in the cold, and 0.44 eV at 300 K. The two states' parabolas cross 0.37 eV up, which is the classical barrier to capture without light. Any error in HSE06's gap passes into these energies. One pair of parabolas doesn't describe so long a move, so the phonons' energy, the Huang–Rhys factor and the barrier can't be trusted. The hole is taken from its band's edge, though by this method it first traps itself in this crystal, by 0.43 eV, which would lower the zero-phonon line by as much. In our tests in GaN, this method's emission peaks were 0.15 to 0.9 eV too low.", "At a charge of +1 at least one starting structure didn't settle, or rearranged the whole cell, and is left out.", "With the Fermi level less than 0.73 eV above the valence-band top, or less than 0.63 eV below the conduction-band bottom, its energy is below zero, so it would form until it had pushed the Fermi level back. No growth is in equilibrium with so unstable a crystal. Its own atoms' chemical potentials are on average 0.06 eV higher than those that are used, and one element's may be many times that, which would shift the formation energies, but not the levels.", "The charge 0 is stable by only 0.02 eV, which is within this method's error, so it may not be stable at all. Each charge's spin was chosen at a k-point that splits degenerate levels, and in PBEsol unless another came close there, so a higher one may be the true one. Only its likeliest places were calculated, so a lower one may have been missed. Only the nearest neighbours are listed, so longer bonds may be left out. HSE06 often makes so wide a gap too narrow, by a few tenths of an eV or, in the widest, by over 2 eV, so levels may lie further from one edge or both than is given, and one just inside the true gap may be missed. The edges' error also passes into the formation energies of charged states, and of those with a shallow or localised carrier."], "on_the_method": {"known_error": "This sort of defect wasn't checked systematically, but donors' levels deeper than 0.1 eV were 0.4 eV from measured ones on average, and anion vacancies' 0.6 eV; formation energies were 0.5 eV off for Schottky and Frenkel pairs, nearly all in halides, and a like calculation of neutral oxygen vacancies was 0.8 eV off."}}, "run_times": {"this_property": ["Our DFT code, r²SCAN single point, 2 runs (9 atoms): 11 s (3×3×3 k-mesh) and 23 s (5×5×5 k-mesh) on 4 vCPUs (Intel Xeon).", "Our DFT code, r²SCAN single point with band energies, 4 runs (9 atoms): from 13 s (4×4×4 k-mesh, bands at 4 k-points) to 30 s (3×3×3 k-mesh, bands at 36 k-points) on 4 vCPUs (Intel Xeon), summing to 1.7 min.", "Our DFT code, HSE06 single point with band energies (9 atoms, 3×3×3 k-mesh, bands at 4 k-points): 74 s on 16 vCPUs (Intel Xeon).", "Our DFT code, r²SCAN DFPT Γ-point phonons, permittivity and Born charges with their ground state (9 atoms, 4×4×4 k-mesh, further k-points of its own for the field's response): 75 s on 16 vCPUs (Intel Xeon).", "pydefect, finite-size charge corrections, 10 runs: 2 to 3 s each on 4 vCPUs (AMD EPYC), summing to 26 s.", "Its runs, timed or not, include those on the perfect crystal, and any on an element, but not those behind its hull of competing phases."]}}